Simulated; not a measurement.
{"formula": "Ti8TaBi2", "space_group": "C2/m", "property": "magnetic moments under pressure", "method": {"name": "r²SCAN, from cells of slightly less and more volume with the shape and atoms relaxed, at 0 K", "program": "dft", "known_error": "In our tests of r²SCAN on three strongly magnetic metals, the net moment's fall with pressure was within 12% of the measured one in two of them, but three times too small in YFe₂, and in 29 crystals whose d ln m/d ln V was 1 or more, another meta-GGA found no magnetic order in half, and typically differed by a factor of two in the rest."}, "notes": ["The values leave out spin–orbit coupling.", "The remaining notes are on the crystal's structure and ground state.", "r²SCAN can give a metal moments that are too large, or that the real one lacks, and can choose the wrong order."], "caution": "The crystal's structure or ground state is in some doubt; see the notes after the results.", "values": {"log_moment_slope_with_log_volume": 2.76, "hydrostatic_bulk_modulus_GPa": 111}, "structure": {"cell": {"a": 13.679, "b": 4.792, "c": 7.425, "beta": 123.02}, "sites": [["Ti", "4i", 0.0829, 0, 0.4405], ["Ti", "4i", 0.1753, 0, 0.8872], ["Ti", "4i", 0.3721, 0, 0.834], ["Ti", "4i", 0.4598, 0, 0.2599], ["Ta", "2a", 0, 0, 0], ["Bi", "4i", 0.2769, 0, 0.3442]], "relaxed_in": "r²SCAN", "starting_structure": "a calculated one from the Alexandria database"}, "ground_state": {"method": "r²SCAN", "program": "dft", "energy_above_hull_meV_per_atom": 21, "magnetic_order": "antiferromagnetic"}, "notes_on_the_results": {"notes": ["With 2% less and more volume (steps of 0.02 in ln V), and the shape and atoms relaxed, in the same magnetic order, the pressure changes by +2.33 and −2.12 GPa, which is a bulk modulus of 111 GPa. Each 1% of volume changes a by 0.38%, b by 0.26% and c by 0.36%, and the angles too.", "The integral of the spin density's size, which is 0.53 μB per atom, changes by −5.52% when squeezed and by +5.52% when stretched, so d ln m/d ln V is 2.76.", "The remaining notes are on the crystal's structure and ground state.", "Against the structure on which the magnetic orders were first compared, the lowest one's relaxation strains the crystal by up to 1.4% and shifts atoms by up to 0.08 Å."]}, "run_times": {"this_property": ["r²SCAN relaxation in a fixed cell, 9 runs (22 atoms, 240 k-points, spin-polarised): from 70 s (2 steps) to 3.3 min (4 steps) on 16 vCPUs, summing to 16 min."]}}